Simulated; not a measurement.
{"formula": "SrCaMgSbP", "space_group": "Cmc2_1", "property": "effective masses", "method": {"name": "r²SCAN+rVV10 without spin–orbit coupling or phonons, as the bare bands' conductivity masses, averaged over each edge's carriers at 300 K", "program": "The DFT code and BoltzTraP2 26.3.1", "known_error": "In our tests against HSE06 with spin–orbit coupling, r²SCAN's mean masses were 8% off for the electrons of 12 semiconductors and 13% off for the holes of nine, which were mostly too light."}, "notes": ["A carrier's mass is the harmonic mean over directions.", "The distance to the next band is the least at one k-point, among the states within 0.1 eV of the edge.", "Spin–orbit coupling on its heavy atoms can change the masses markedly.", "Coordinates of k are in the reciprocal axes of the conventional cell.", "The remaining notes are on the crystal's structure and ground state.", "The gap in r²SCAN+rVV10 is typically 20 to 30% too narrow, by our tests."], "values": {"electron_mass_mₑ": 0.36, "electron_masses_by_direction_mₑ": {"along a": 0.16, "along c": 0.85, "along b": 1.1}, "electron_density_of_states_mass_mₑ": 0.51, "effective_density_of_conduction_states_at_300_K_per_cm3": 9.1e+18, "conduction_bottom_at": "zone-boundary point k = (0, 1, 0)", "distance_to_the_next_conduction_band_eV": 0.81, "hole_mass_mₑ": 0.62, "hole_masses_by_direction_mₑ": {"along a": 0.26, "along b": 1.9, "along c": 2.3}, "hole_density_of_states_mass_mₑ": 0.96, "effective_density_of_valence_states_at_300_K_per_cm3": 2.3e+19, "valence_top_at": "Γ", "distance_to_the_next_valence_band_eV": 0.19}, "structure": {"cell": {"a": 4.42, "b": 16.774, "c": 7.64}, "sites": [["Sr", "4a", 0, 0.2158, 0], ["Ca", "4a", 0, 0.0372, 0.3718], ["Mg", "4a", 0, 0.4034, 0.2028], ["Sb", "4a", 0, 0.4323, 0.5782], ["P", "4a", 0, 0.1656, 0.6154]], "relaxed_in": "r²SCAN+rVV10", "starting_structure": "a calculated one from the Open Quantum Materials Database"}, "ground_state": {"method": "r²SCAN+rVV10", "program": "dft", "energy_above_hull_meV_per_atom": 15, "magnetic_order": "none"}, "run_times": {"this_property": ["r²SCAN+rVV10 single point with band energies (10 atoms, 45 k-points, bands at 42 k-points): 23 s on 4 vCPUs (AMD EPYC).", "r²SCAN+rVV10 single point with band energies, 5 runs (10 atoms, 45 k-points): from 13 s (bands at 164 k-points) to 20 s (bands at 320 k-points) on 16 vCPUs (AMD EPYC), summing to 80 s.", "BoltzTraP2, band interpolation and Boltzmann transport (10 atoms, 6 bands, 541 irreducible k-points): 22 s on 4 vCPUs (AMD EPYC).", "Together these used 24 vCPU-minutes."]}}